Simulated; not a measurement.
{"formula": "CaCoGe2O6", "space_group": "C2/c", "property": "dielectric response", "method": {"name": "r²SCAN+U (U = 2.3 eV on Co) finite displacements for the vibrations and the Born charges, by forces and Berry phases, and HSE06 perturbation theory for the electronic permittivity, at 0 K, in its magnetic order", "program": "dft", "known_error": "In our tests of this method on magnetic insulators in which HSE06 gave a value, most of them with a U, the electronic permittivity was typically 5% from the measured one (12 crystals, whose mean errors reached 10%), and the static one typically 7% (15, many measured at room temperature, whose mean errors reached 21%)."}, "notes": ["Perturbation theory here doesn't take r²SCAN with spin, so the electronic permittivity is HSE06's, on the same structure.", "The indices and the reflectance, at normal incidence, hold well below the gap and above the vibrations, and the polarisability is by Clausius and Mossotti's relation. A single permittivity is a mean over directions, and the single index and the reflectance follow from the mean electronic permittivity. The principal indices are listed lowest first, and the birefringence is their spread.", "Tensors have x along a and y in the plane of a and b, and a Born tensor is that of the atom at its site's listed position, with a row for each direction of the field. An element's sites are numbered in the structure's order.", "The listed frequencies are harmonic, at Γ and transverse, with each degenerate set given once. Stability away from Γ wasn't calculated.", "The remaining notes are on the crystal's structure and ground state.", "In our tests on oxides, the gap in r²SCAN with a U missed measured ones by 0.5 eV on average, and was about as often too wide as too narrow.", "r²SCAN+U can choose the wrong magnetic order, or give one to a crystal that really has none."], "structure": {"cell": {"a": 10.163, "b": 8.946, "c": 5.452, "beta": 105.04}, "sites": [["Ca", "4e", 0, 0.1964, 0.25], ["Co", "4e", 0, 0.5907, 0.25], ["Ge", "8f", 0.2154, 0.0984, 0.7717], ["O", "8f", 0.1089, 0.4072, 0.1362], ["O", "8f", 0.1367, 0.2631, 0.6553], ["O", "8f", 0.1413, 0.0293, 0.0144]], "relaxed_in": "r²SCAN+U (U = 2.3 eV on Co)", "starting_structure": "a calculated one from the Materials Project"}, "values": {"static_permittivity": 9.2, "electronic_permittivity": 3.37, "ionic_permittivity": 5.83, "refractive_index": 1.84, "principal_refractive_indices": [1.819, 1.829, 1.86], "birefringence": 0.04, "reflectance_below_the_gap": 0.087, "electronic_polarisability_Å3_per_formula_unit": 12.6, "static_permittivity_tensor": [[9.78, 0, -0.14], [0, 8.65, 0], [-0.14, 0, 9.17]], "electronic_permittivity_tensor": [[3.39, 0, 0.07], [0, 3.34, 0], [0.07, 0, 3.38]], "born_charges_e": [{"site": "Ca", "mean": 2.48, "tensor": [[2.45, 0, 0.1], [0, 2.39, 0], [0.11, 0, 2.6]]}, {"site": "Co", "mean": 2.32, "tensor": [[2.5, 0, 0.07], [0, 2.34, 0], [0.04, 0, 2.12]]}, {"site": "Ge", "mean": 3.32, "tensor": [[3.17, -0.31, 0.02], [0.17, 3.25, -0.17], [0.02, 0.04, 3.54]]}, {"site": "O1", "mean": -1.88, "tensor": [[-2.26, 0.15, -0.26], [0.04, -1.67, -0.08], [-0.27, 0.02, -1.71]]}, {"site": "O2", "mean": -1.85, "tensor": [[-1.76, 0.51, -0.16], [0.47, -2.05, 0.15], [-0.12, -0.04, -1.73]]}, {"site": "O3", "mean": -1.99, "tensor": [[-1.62, -0.18, 0.31], [-0.11, -1.89, 0.61], [0.29, 0.68, -2.46]]}], "infrared_active_frequencies_cm-1": [123, 142, 150, 186, 202, 221, 230, 240, 255, 258, 284, 293, 319, 344, 368, 369, 380, 399, 438, 486, 496, 709, 745, 763, 809, 815, 835], "permittivity_that_each_adds": [0.26, 0.08, 0.12, 0.41, 0.36, 0.86, 0.12, 0.04, 0.01, 0.06, 0.15, 0.38, 0.12, 1.09, 0.07, 0.58, 0.14, 0.12, 0.01, 0.02, 0.15, 0.22, 0.09, 0.24, 0.09, 0.02, 0.0], "other_optical_frequencies_cm-1": [92, 97, 143, 143, 149, 157, 163, 187, 200, 235, 245, 265, 279, 289, 295, 302, 330, 349, 386, 416, 432, 445, 511, 542, 712, 743, 792, 796, 829, 834], "highest_polar_longitudinal_frequency_cm-1": 872}, "ground_state": {"method": "r²SCAN+U", "program": "dft", "energy_above_hull_meV_per_atom": 0, "magnetic_order": "antiferromagnetic"}, "notes_on_the_results": {"notes": ["Of the 5.83 that the ions add to the mean permittivity, 1.09 comes from the vibration at 344 cm⁻¹ (kinetic energy 76% O, 12% Ge and 11% Co), 0.86 from that at 221 cm⁻¹ (47% O, 32% Co and 13% Ca) and 0.58 from that at 369 cm⁻¹ (82% O and 15% Ge). The lowest vibration that adds 0.1 or more is at 123 cm⁻¹ (34% O, 30% Co, 18% Ca and 17% Ge), and adds 0.26. The polar vibrations' mean frequency, weighted by what each adds and taken over inverse squares, is 249 cm⁻¹.", "The lowest optical vibration's kinetic energy is 62% Ge and 37% O, and the highest one's 92% O.", "The structure's symmetry forbids piezoelectricity.", "For comparison, the crystal was relaxed again and calculated wholly in PBEsol, with a U of 3.32 eV on Co. Its volume there is 0.8% smaller. Its gap on the k-mesh is then 2.08 eV. That gives a mean electronic permittivity of 3.97 and a static one of 10.3, with the lowest vibration at 86 cm⁻¹. That relaxation, and any run in PBEsol with phonons or Berry phases, count in this record's times, but not in its values."]}, "run_times": {"this_property": ["r²SCAN+U finite-difference Γ-point phonons with their ground state (40 atoms, 45 k-points, spin-polarised): 63 s on one H100 GPU.", "r²SCAN+U single point with Berry-phase polarisation (40 atoms, 72 k-points, spin-polarised): 4 s on one H100 GPU.", "r²SCAN+U single point with Berry-phase polarisation, 13 runs (40 atoms, 72 k-points, spin-polarised): 97 s to 3.9 min each on 16 vCPUs (AMD EPYC), summing to 32 min.", "r²SCAN+U single point with Berry-phase polarisation, 17 runs (40 atoms, 72 k-points, spin-polarised): 5.3 to 32 min each on 4 vCPUs, summing to 3.2 h.", "HSE06 single point (40 atoms, 12 k-points, spin-polarised): 8.1 min on 16 vCPUs (AMD EPYC).", "HSE06 DFPT permittivity and Born charges with their ground state (40 atoms, 12 k-points, further k-points of its own for the field's response, spin-polarised): 13 min on 32 vCPUs (AMD EPYC).", "PBEsol+U single point (40 atoms, 24 k-points, spin-polarised): 69 s on 4 vCPUs (Intel Xeon Platinum 8488C).", "PBEsol+U single point, 2 runs (40 atoms, spin-polarised): 10 s (24 k-points) and 22 s (84 k-points) on 16 vCPUs (AMD EPYC).", "PBEsol+U search for the lowest filling of the orbitals (40 atoms, 6 k-points, spin-polarised, light settings): 2.3 min on 4 vCPUs (Intel Xeon 6975P-C).", "PBEsol+U relaxation (40 atoms, 24 k-points, spin-polarised, 6 steps): 5 s on one H100 GPU.", "PBEsol+U single point with band energies (40 atoms, 84 k-points, bands at 58 k-points, spin-polarised): 38 s on 16 vCPUs (AMD EPYC).", "PBEsol+U single point with band energies (40 atoms, 84 k-points, bands at 21 k-points, spin-polarised): 4 s on one H100 GPU.", "PBEsol+U DFPT Γ-point phonons, permittivity and Born charges with their ground state (40 atoms, 45 k-points, 96-point k-mesh for the field's response in a reduced basis, spin-polarised): 8.6 min on one H100 GPU.", "Together these used 31 vCPU-hours and 9.9 min of an H100."]}}